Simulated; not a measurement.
{"formula": "PbTiO3", "space_group": "P4mm", "property": "a calculation that gave no result", "of": "the paramagnet's gap, local moments and mass enhancement, from its d electrons' repulsion", "method": {"name": "DFT+DMFT, starting from the crystal as relaxed in r²SCAN", "program": "Quantum ESPRESSO 7.5", "settings": {"double_counting": "following", "kelvin": 600, "anion_u": true}, "in_general": "Dynamical mean-field theory solves open d shells' density–density repulsion by quantum Monte Carlo, without magnetic order, spin–orbit coupling or correlations between atoms. It starts from DFT, with a fixed U lowering anions' p levels. U is from linear response (±0.5 eV), and J 70% of the atom's. Gaps are mostly within 1 eV of measurement (Fe₂O₃'s is nearly doubled), γ within about threefold. Some Mott insulators stay metallic. Its bands are r²SCAN's, or PBEsol's if that loop fails, lets a d count run away or loses a high spin. In our tests its gaps on r²SCAN's and PBEsol's bands differed by up to about 0.8 eV, either way. On r²SCAN's its γ was lower in 9 of 10 metals, typically by 15%, and so further below measurement in 8. On r²SCAN's bands over a third of the high-spin oxides of Mn, Fe and Co didn't settle, and so got no values. On PBEsol's, the fluoride MnF₂'s gap is 2 to 4 eV too narrow. Quantum ESPRESSO gives the bands and U. TRIQS gives the orbitals and lattice sums, and w2dynamics the Monte Carlo, which TRIQS repeats. Our own scripts run the loop, fit the self-energy, and derive gaps, masses and γ."}, "notes": ["Its times may leave out other runs that it had begun."], "structure": {"cell": {"a": 3.842, "c": 4.486}, "sites": [["Pb", "1a", 0, 0, 0], ["Ti", "1b", 0.5, 0.5, 0.4515], ["O", "1b", 0.5, 0.5, 0.8397], ["O", "2c", 0.5, 0, 0.3486]], "relaxed_in": "r²SCAN", "starting_structure": "a measured one from the Crystallography Open Database"}, "notes_on_the_results": {"notes": ["In PBEsol without spin, the d shell of Ti has under 0.25 states in the nearest 1.5 eV of the filled bands or of the empty ones. That is this method's cut-off, so it finds no open shell to correlate."]}, "run_times": {"this_calculation": ["Quantum ESPRESSO, PBEsol ground state with its orbital projections (5 atoms): 7 s on 16 vCPUs (AMD EPYC)."]}}